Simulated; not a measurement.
{"formula": "Pd4PtBi2", "space_group": "C2/m", "property": "orbital make-up of the electronic states", "method": {"name": "r²SCAN, with Löwdin's projections of the states", "program": "our DFT code", "known_error": "In our tests on 61 crystals, our DFT code and VASP agreed within 0.05 eV on a centre and 1 point on a share nine times in ten, but another choice of orbitals often changes a share by 10 to 60% of itself, and typically moves a centre by 0.1 eV, or by 0.3 for an early metal's d and 0.7 for a metal's p."}, "notes": ["Our DFT code projects the states on free atoms' orbitals, made orthogonal by Löwdin's method, and our own script averages over energy, so counts and shares are approximate.", "A shell's centre is the mean energy of the middle 80% of its filled states, over all its element's atoms, and its marks are the means around their 10% and 90% points. Its count includes its share of the bonds, so a formally empty shell has one too.", "Energies are from the Fermi level, and states are counted down to −12 eV, or −17 for Bi 6s and Bi 6p. A shell may have gaps between its marks, so its centre is a mean and needn't be a level. Weight in a distant band can pull a mark far out, and the centre too.", "Densities of states are of both spins, and are converged to about 5%, except beside narrow peaks and in dips. Those at the Fermi level are averaged over about 0.1 eV, so beside a steep edge they take in its tail.", "The rest of the states lies in shells that aren't named, such as most elements' outer s, or in no orbital, as between the atoms. Most metals' empty p shells aren't projected on, so their neighbours' counts and shares take in part of that weight.", "These states are calculated without spin–orbit coupling, which would split Bi 6p and Pt 5d."], "values": {"filled_shells": {"Pd 4d": {"electrons_per_atom": 9.4, "centre_eV": -2.82, "lower_mark_eV": -4.7, "upper_mark_eV": -1.3}, "Pt 5d": {"electrons_per_atom": 9.1, "centre_eV": -2.94, "lower_mark_eV": -5.0, "upper_mark_eV": -0.9}, "Bi 6s": {"electrons_per_atom": 1.8, "centre_eV": -11.35, "lower_mark_eV": -12.5, "upper_mark_eV": -3.6}, "Bi 6p": {"electrons_per_atom": 3.0, "centre_eV": -4.14, "lower_mark_eV": -6.1, "upper_mark_eV": -0.9}}, "states_at_the_fermi_level_per_eV_per_atom": 0.39, "mean_states_per_eV_per_atom_in_ranges_from_the_fermi_level": {"−1.5 to 0 eV": 0.81, "−0.3 to 0 eV": 0.44, "0 to 0.3 eV": 0.41, "0 to 1.5 eV": 0.41}, "shares_at_the_fermi_level_percent": {"Pd 4d": 39, "Bi 6p": 30, "Pt 5d": 13, "Bi 6s": 5, "the rest": 14}, "states_at_the_fermi_level_per_eV_per_atom_of_its_element": {"Pd 4d": 0.27, "Pt 5d": 0.35, "Bi 6s": 0.063, "Bi 6p": 0.41}}, "structure": {"cell": {"a": 9.307, "b": 3.959, "c": 8.006, "beta": 116.46}, "sites": [["Pd", "4i", 0.2422, 0, 0.8683], ["Pd", "4i", 0.2533, 0, 0.3768], ["Pt", "2a", 0, 0, 0], ["Bi", "4i", 0.4975, 0, 0.7371]], "relaxed_in": "r²SCAN", "starting_structure": "a calculated one from the Alexandria database"}, "ground_state": {"method": "r²SCAN", "program": "our DFT code", "energy_above_hull_meV_per_atom": 56, "magnetic_order": "none"}, "notes_on_the_results": {"notes": ["Within 1.5 eV of the Fermi level the density of states, per eV and atom and averaged over about 0.1 eV, is highest (1.71) at the lower end of that range. Within 1.5 eV of the Fermi level it is lowest (0.29) at +1.15 eV."]}, "run_times": {"this_property": ["Our DFT code, r²SCAN single point with density of states (7 atoms, 10×10×10 k-mesh, 19×19×19 k-mesh for the density of states): 60 s on 16 vCPUs (AMD EPYC)."]}}